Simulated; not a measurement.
{"formula": "CaBiO3", "space_group": "Pnma", "property": "relaxed structure and formation energy", "method": {"name": "r²SCAN", "program": "dft", "known_error": "On oxides and halides in our tests, it missed measured formation enthalpies by 0.07 eV per atom and volumes by 1% on average. Its competing phases and elements may have used any of our builds. Put on one zero, their energies agreed within 0.13 meV per atom in nine of ten, but about one magnetic run in fifty ended in another state."}, "notes": ["A learned potential took the relaxation's first steps, and DFT finished it. No distortion of lower symmetry was looked for, except any that an order of spins or orbitals brings, so the crystal may be unstable against one.", "The values with spin–orbit coupling rest on a further run, with no atom moved. All the others leave it out. In our tests on four compounds of Pb, formation energies lay 0.12 eV per atom below measured enthalpies on average without the coupling, and 0.03 below with it.", "The hull is built from a list of measured and predicted phases of these elements, in the same method. Most of those were relaxed by a learned potential and then loosely by DFT, which in a few left the potential's cell as it was.", "Without spin–orbit coupling, which lowers free atoms of Tl, Pb, Bi and Po, the cohesive energy is too high.", "The states at the Fermi level are averaged over about 0.1 eV.", "A label such as O1 counts that element's sites, in the structure's order.", "The formation energy is relative to fcc Ca, rhombohedral Bi and O₂ molecules."], "caution": "Some of these results are doubtful; see the notes after them.", "values": {"formation_energy_eV_per_atom": -1.883, "energy_above_hull_meV_per_atom": 132, "cohesive_energy_eV_per_atom": 4.46, "band_gap_eV": 0.0, "states_at_fermi_level_per_eV_per_atom": 0.18, "unenhanced_sommerfeld_coefficient_mJ_per_K2_per_mol_of_atoms": 0.42, "density_g_per_cm3": 6.66, "volume_Å3_per_atom": 14.82, "magnetic_order": "none", "formation_energy_with_spin_orbit_eV_per_atom": -1.8, "band_gap_with_spin_orbit_eV": 0.0, "states_at_fermi_level_with_spin_orbit_per_eV_per_atom": 0.18, "dimensions_of_bonding": 3, "is_polar": false, "nearest_neighbours_Å": {"Bi–O": 2.07, "Ca–O": 2.29}, "neighbours": {"Ca": "6 O (2 at 2.29, 2 at 2.30 and 2 at 2.45 Å) [CaO₆ octahedron, angles 83 to 97°]", "Bi": "6 O (3 at 2.07 to 2.12, 1 at 2.39 and 2 at 2.98 Å) [2 more O at 3.15 Å]", "O1": "2 Bi at 2.12 and 2.39 Å and 2 Ca at 2.45 Å", "O2": "2 Bi at 2.07 and 2.98 Å and 2 Ca at 2.29 and 2.30 Å"}, "shortest_distances_of_other_pairs_Å": {"Ca–Bi": 3.55}, "lowest_mixture_of_other_formulas": [{"formula": "Ca4Bi2O9", "space_group": "P2_1/c", "share_of_atoms": 0.643, "formation_energy_eV_per_atom": -2.258, "structure_is_by_analogy": true}, {"formula": "CaBi2O4", "space_group": "C2/c", "share_of_atoms": 0.2, "formation_energy_eV_per_atom": -1.875, "structure_is_from": "the Materials Project"}, {"formula": "Bi4O7", "space_group": "P-1", "share_of_atoms": 0.157, "formation_energy_eV_per_atom": -1.197, "structure_is_from": "the Materials Project"}], "energy_above_that_mixture_meV_per_atom": 131}, "structure": {"cell": {"a": 5.975, "b": 8.622, "c": 5.752}, "sites": [["Ca", "4a", 0, 0, 0], ["Bi", "4c", 0.0279, 0.25, 0.4923], ["O", "4c", 0.3896, 0.25, 0.6687], ["O", "8d", 0.1698, 0.5824, 0.6645]], "relaxed_in": "r²SCAN", "before_relaxation": {"source": "a calculated one from the Materials Project", "space_group": "Pnma", "cell": {"a": 6.037, "b": 8.734, "c": 5.832}, "sites": [["Ca", "4a", 0, 0, 0], ["Bi", "4c", 0.0291, 0.25, 0.4933], ["O", "4c", 0.3898, 0.25, 0.6649], ["O", "8d", 0.1702, 0.5836, 0.6665]]}}, "notes_on_the_results": {"notes": ["Through its 6 O, Ca shares edges with 4 Bi, and corners with 6 Ca (Ca–O–Ca 123 to 129°) and 4 Bi. Through its 6 O, Bi shares edges with 4 Ca and 2 Bi, and corners with 4 Ca and 2 Bi (Bi–O–Bi 138°).", "The crystal lies 132 meV per atom above another structure of this formula, one from OQMD in space group R3. That structure has a formation energy of −2.016 eV per atom and 14.8 Å³ per atom, and is listed with 10 atoms in its primitive cell. On its own mesh of k-points, that structure's gap is 2.3 eV in r²SCAN.", "No moments survive from a start with parallel spins.", "It has no gap, as the valence and conduction bands overlap, by at least 0.21 eV.", "With spin–orbit coupling it has no gap, as the valence and conduction bands overlap by at least 0.19 eV. Without it there is none, as they overlap by at least 0.21 eV. The two overlaps come from different k-points, so a change in them needn't all be the coupling's.", "Its bands, in r²SCAN, touch or overlap only slightly, and that functional can close a real gap."]}, "run_times": {"relaxation_and_ground_state": ["The learned potential PET-MAD, first guess at the structure, which DFT may not use (20 atoms): 12 s on 4 vCPUs (AMD EPYC).", "r²SCAN single point, 3 runs (20 atoms): from 18 s (72 k-points, light settings) to 43 s (36 k-points, spin-polarised) on 4 vCPUs (Intel Xeon), summing to 92 s.", "r²SCAN single point (20 atoms, 288 k-points): 16 s on 16 vCPUs (AMD EPYC).", "r²SCAN relaxation (20 atoms, 150 k-points, 7 steps): 19 s on 16 vCPUs (AMD EPYC).", "r²SCAN single point with band energies, 4 runs (20 atoms, 150 k-points): from 9 s (bands at 15 k-points) to 23 s (bands at 450 k-points) on 16 vCPUs, summing to 64 s.", "r²SCAN single point with density of states (20 atoms, 64 k-points, 512-point k-mesh for the density of states): 22 s on 16 vCPUs (Intel Xeon).", "r²SCAN+SOC single point with density of states (20 atoms, 64 k-points, 512-point k-mesh for the density of states): 57 s on 16 vCPUs (AMD EPYC).", "r²SCAN+SOC single point with band energies (20 atoms, 64 k-points, bands at 12 k-points): 23 s on 16 vCPUs (AMD EPYC).", "Together these used 61 vCPU-minutes."]}}